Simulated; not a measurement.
{"molecule": "Ru(O2CH)3", "what": "The cross section and rate for the ionisation of tris(formato)ruthenium by electrons, with its polarisability, in the gas", "formula": "C3H3O6Ru", "ligands": {"O2CH": "formato"}, "about": "Each species is calculated as one molecule in vacuum, in its lowest form found. Molecules are chosen to fill series, and some have never been made.", "series": ["The ions of M(O2CH)3, in the gas", "The ions of RuX3, in the gas", "The ions of Ru(O2CH)ₙ, in the gas"], "method": {"structure": "The lowest form found of the neutral, a doublet, from starts that the learned potential OrbMol-v2 proposed. It was relaxed in ωB97X-D3(BJ), in PySCF.", "cross_section": "The binary-encounter-Bethe (BEB) model of Kim and Rudd (Phys. Rev. A 50, 3954), a formula with no fitted constant, on the binding and kinetic energies of Hartree–Fock orbitals from PySCF 2.15.1. Those are in def2-TZVP. The level with the largest share (70%) of the orbital that ωB97X-D3(BJ)'s ion lacks is moved to ωB97M-V's vertical ionisation energy, as is any that lies above that, and the others keep Hartree–Fock's energies, which are often too deep. The rates depend strongly on those levels, so they're rougher than the peak. It's the total over all the ions that a collision gives, but leaves out excitation followed by autoionisation. Orbitals of like energies are listed together. Atoms beyond Ne have that basis uncontracted, and SBKJC core potentials, after Huo and Kim (Chem. Phys. Lett. 319, 576). Ionisation from those cores is left out.", "on_G₀W₀'s_levels": "The same sum, on ωB97X-D3(BJ)'s orbitals in that basis, with their binding energies from PySCF's G₀W₀ (density-fitted, by analytic continuation), and with no level moved. Each estimates a band of the photoelectron spectrum, without spin–orbit coupling, though beyond about 20 eV a real band often breaks up into satellites. Levels that DFT puts deeper than 40 eV only keep DFT's energies, and are marked so. A level's make-up is Löwdin's, in the free atoms' orbitals. Each spin has levels of its own, which only roughly stand for the ion's multiplets.", "dipole_and_polarisability": "ωB97M-V without its VV10 term, in PySCF, with all electrons in x2c-TZVPPall and diffuse functions. The polarisability is the electronic part alone, from the dipole in small static fields."}, "checks_against_measurements": ["On 1 measured peak cross section of a transition metal's compound, BEB on Hartree–Fock's levels is off by 0.30 Å² (2.0%), but that is too few to judge. BEB on G₀W₀'s levels is off by 9.7%.", "The rates, and the cross sections away from the peak, aren't checked.", "On 23 measured first photoelectron bands of transition metals' compounds (mostly closed shells), G₀W₀ is off by a mean of 0.25 eV (2.6%) and at most 0.7 eV, which passes the limit of 5% that was set beforehand. Their deeper levels aren't checked.", "On 16 measured polarisabilities (of hydrides, halides, three metallocenes and OsO4), ωB97M-V is off by a mean of 0.31 Å³ (3.6%), which passes the limit of 6% that was set beforehand, as do its trends. It had no case like this one, so this counts as unchecked."], "doubts": ["Some of these results are doubtful; see the notes after them."], "vertical_ionisation_energy_eV": {"ωB97M-V": 9.38, "PBE0-D3(BJ)": 9.02, "r²SCAN-D4": 8.7, "B2GP-PLYP-D3(BJ)": 9.05}, "Hartree–Fock_orbitals_[binding_eV,kinetic_eV,electrons]": [[12.6, 72.5, 2, "moved to the ionisation energy"], [12.9, 69.0, 3], [13.3, 66.0, 6], [13.8, 61.8, 3], [14.0, 68.5, 2], [14.5, 54.7, 1], [14.8, 63.0, 4], [15.0, 52.9, 1], [16.1, 63.6, 1], [17.1, 51.0, 2], [18.0, 49.5, 4], [18.6, 60.7, 2], [19.2, 59.2, 4], [20.2, 54.8, 6], [23.3, 49.9, 6], [36.7, 77.7, 6], [40.1, 68.2, 6], [61.8, 60.6, 3], [64.1, 60.5, 3], [89.6, 37.6, 1], [91.5, 37.5, 1], [310.4, 436.1, 6], [560.2, 794.4, 12]], "BEB_cross_section_Å²": {"10 eV": 0.0531, "12 eV": 0.235, "15 eV": 0.966, "20 eV": 3.55, "30 eV": 8.85, "50 eV": 14.3, "70 eV": 16.3, "100 eV": 17.0, "200 eV": 14.9, "500 eV": 9.47, "1000 eV": 5.93}, "its_peak": {"eV": 99, "Å²": 17.0}, "BEB_rate_coefficient_for_Maxwellian_electrons_m³_per_s": {"kT = 2 eV": {"value": 1.8e-16, "with_the_methods'_highest_and_lowest_ionisation_energies": [1.8e-16, 2.3e-16]}, "kT = 3 eV": {"value": 1.7e-15, "with_the_methods'_highest_and_lowest_ionisation_energies": [1.7e-15, 1.9e-15]}, "kT = 5 eV": {"value": 1.3e-14, "with_the_methods'_highest_and_lowest_ionisation_energies": [1.3e-14, 1.4e-14]}, "kT = 10 eV": {"value": 8.6e-14, "with_the_methods'_highest_and_lowest_ionisation_energies": [8.6e-14, 8.9e-14]}}, "on_G₀W₀'s_levels": {"G₀W₀_levels_[binding_eV,kinetic_eV,electrons,make-up]": [[9.6, 74.1, 2, "81% Ru 4d"], [10.0, 74.4, 2, "77% Ru 4d"], [10.3, 74.7, 1, "56% Ru 4d, 41% O 2p"], [11.6, 67.9, 4, "97% O 2p"], [12.0, 65.8, 5, "87% O 2p"], [12.1, 65.3, 1, "83% O 2p"], [12.4, 60.7, 1, "93% O 2p"], [12.7, 58.0, 1, "76% O 2p"], [13.2, 64.5, 4, "70% O 2p"], [13.5, 56.5, 2, "60% O 2p"], [15.4, 53.3, 2, "64% O 2p, 31% C 2p"], [16.0, 49.3, 4, "60% O 2p, 30% C 2p"], [16.6, 60.0, 2, "73% O 2p"], [17.1, 60.0, 4, "66% O 2p"], [17.6, 57.6, 6, "55% O 2p"], [20.7, 49.0, 4, "23% C 2p, 22% O 2p"], [20.9, 47.4, 2, "25% O 2p, 22% C 2p"], [30.9, 79.3, 6, "69% O 2s, 26% C 2p"], [34.1, 68.8, 6, "54% O 2s, 23% C 2s"], [54.5, 60.5, 3, "98% Ru 4p", "DFT's"], [55.5, 60.5, 3, "98% Ru 4p", "DFT's"], [78.6, 37.6, 2, "97% Ru 4s", "DFT's"], [283.7, 435.5, 6, "99% C 1s", "DFT's"], [523.9, 793.8, 12, "100% O 1s", "DFT's"]], "BEB_cross_section_Å²": {"10 eV": 0.034, "12 eV": 0.46, "15 eV": 2.22, "20 eV": 5.96, "30 eV": 12.2, "50 eV": 18.3, "70 eV": 20.3, "100 eV": 20.8, "200 eV": 17.8, "500 eV": 11.1, "1000 eV": 6.92}, "its_peak": {"eV": 92, "Å²": 20.8}, "BEB_rate_coefficient_for_Maxwellian_electrons_m³_per_s": {"kT = 2 eV": 3.4e-16, "kT = 3 eV": 3.1e-15, "kT = 5 eV": 2.2e-14, "kT = 10 eV": 1.2e-13}, "agreement": "Its first level, at 9.57 eV, is 2% above ωB97M-V's vertical ionisation energy without its spin–orbit shift. Its peak is 23% above that on Hartree–Fock's levels, and its rate at kT = 3 eV is 83% above theirs."}, "in_ωB97M-V": {"dipole_moment_D": 0.0, "mean_polarisability_Å³": 12.8}, "atoms_in_ωB97X-D3(BJ)_Å": "Ru 0.000 0.000 0.000; O -1.970 -0.126 0.617; C -1.580 -0.449 1.777; O -0.331 -0.529 1.972; H -2.301 -0.653 2.588; O -0.427 -1.679 -1.131; C -0.328 -0.985 -2.186; O -0.050 0.243 -2.054; H -0.480 -1.434 -3.183; O 2.036 0.321 -0.183; C 1.906 1.435 0.406; O 0.742 1.769 0.775; H 2.775 2.090 0.589", "notes_on_the_results": {"doubts": ["ωB97M-V lies 0.33 eV outside the other functionals' range for the vertical ionisation energy, so the main value is unsure. In smaller compounds of transition metals where it did so, CCSD(T) usually lay towards the others."]}, "run_times": ["ωB97X-D3(BJ) relaxations of a neutral species, with its vibrations, and its single points in four functionals and with spin–orbit coupling, and its ions at that structure, its Hartree–Fock orbitals and its dipole in small fields, in PySCF (13 atoms): 2,776 s on 8 vCPUs (AMD EPYC).", "ωB97X-D3(BJ) single points of a neutral and its cation, with the neutral's Hartree–Fock orbitals and G0W0 levels, in PySCF (13 atoms): 287 s on 8 vCPUs (Intel Xeon)."]}